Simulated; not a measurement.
{"formula": "La3YFe4O12", "space_group": "Pm", "property": "phonon spectrum", "method": {"name": "harmonic phonons by finite displacements in r²SCAN+U", "program": "The DFT code for the forces and phonopy 4.13 for the interpolation, with our own scripts for the force constants and sums", "known_error": "In our tests of r²SCAN on magnetic insulators, mostly with a U, the highest optical frequency at Γ, without any longitudinal shift, was typically 1% from the measured one and at worst 35% (17 crystals), and the entropy, which lacks the spins' part, up to 22% too low (4)."}, "notes": ["The force constants are from frozen waves at 8 distinct wavevectors, on a superlattice that is at least 10 Å across.", "The LO–TO splitting is from Born charges and ε∞ found by perturbation theory with PBEsol+U, on the crystal as relaxed in PBEsol+U, with a U of 3.5 eV on Fe, so the longitudinal modes and the highest frequency are less sure than the rest.", "The optical frequencies at Γ are without the shift of the longitudinal modes.", "The sums over the modes are given whether or not the crystal survives to each temperature, and leave out anharmonicity, thermal expansion and the spins' part.", "An instability between the calculated wavevectors could be missed, as could a weak one to a uniform strain.", "The Debye temperature is that of a Debye spectrum with the same mean frequency, and can lie far from the usual one, which rests on the sound waves.", "The dispersion's lines are in the reciprocal axes of the conventional cell, and run from Γ up to the wave that doubles the primitive cell. A point with * is interpolated, which is least sure for the lowest branches, and can make a real mode imaginary. At ζ = 0 the longitudinal modes have their shift for that direction.", "Wavevectors q are in the reciprocal axes of the conventional cell.", "The remaining notes are on the crystal's structure and ground state.", "In our tests on oxides, the gap in r²SCAN with a U missed measured ones by 0.5 eV on average, and was about as often too wide as too narrow.", "r²SCAN+U can choose the wrong magnetic order, or give one to a crystal that really has none."], "values": {"has_imaginary_modes": false, "highest_frequency_cm-1": 661, "optical_frequencies_at_gamma_cm-1": [87, 98, 106, 114, 122, 140, 140, 156, 160, 163, 169, 169, 175, 181, 186, 201, 202, 218, 236, 247, 252, 264, 267, 272, 294, 298, 300, 301, 311, 312, 315, 316, 326, 333, 338, 339, 345, 356, 396, 413, 414, 417, 422, 429, 445, 455, 483, 500, 500, 509, 514, 518, 520, 543, 601, 631, 660], "highest_longitudinal_frequency_at_gamma_cm-1": 661, "frequencies_at_zone_boundary_cm-1": {"q = (0, 1/2, 0)": [67, 73, 75, 78, 108, 115, 118, 120, 130, 136, 139, 141, 160, 165, 173, 182, 194, 205, 210, 219, 224, 235, 241, 242, 264, 274, 279, 284, 286, 298, 305, 311, 320, 323, 324, 327, 330, 338, 338, 351, 403, 407, 411, 423, 428, 435, 442, 463, 477, 483, 488, 492, 505, 509, 529, 533, 593, 630, 646, 660], "q = (1/2, 0, 1/2)": [67, 72, 88, 94, 95, 103, 106, 109, 112, 119, 157, 162, 166, 166, 180, 181, 197, 207, 211, 231, 238, 243, 250, 251, 267, 272, 274, 280, 286, 295, 300, 306, 313, 314, 344, 348, 350, 358, 360, 368, 378, 390, 393, 395, 417, 423, 469, 488, 492, 498, 502, 513, 513, 524, 527, 534, 589, 606, 625, 640], "q = (1/2, 1/2, 1/2)": [78, 83, 85, 91, 98, 99, 107, 109, 123, 126, 129, 139, 181, 187, 188, 192, 211, 216, 216, 221, 230, 232, 236, 245, 273, 276, 276, 279, 292, 294, 298, 303, 316, 327, 335, 348, 350, 354, 355, 365, 380, 381, 386, 388, 445, 450, 454, 477, 488, 491, 500, 502, 514, 515, 523, 524, 611, 624, 626, 644], "q = (1/2, 1/2, 0)": [80, 86, 91, 95, 98, 100, 110, 113, 117, 118, 122, 130, 174, 188, 194, 195, 210, 216, 219, 230, 232, 236, 238, 248, 250, 258, 260, 277, 284, 289, 305, 311, 311, 313, 318, 318, 348, 353, 354, 373, 379, 383, 387, 396, 445, 452, 455, 470, 473, 473, 485, 492, 511, 511, 523, 525, 634, 647, 647, 661], "q = (1/2, 0, 0)": [80, 83, 88, 90, 91, 94, 114, 119, 121, 122, 140, 150, 168, 175, 186, 193, 198, 205, 216, 223, 231, 232, 245, 248, 256, 263, 268, 279, 288, 291, 298, 311, 314, 318, 326, 327, 335, 337, 368, 378, 381, 386, 392, 393, 438, 439, 448, 459, 468, 480, 509, 510, 514, 518, 518, 525, 626, 638, 644, 655], "q = (0, 1/2, 1/2)": [81, 82, 82, 86, 92, 96, 105, 111, 124, 127, 127, 137, 182, 194, 194, 205, 207, 218, 218, 220, 238, 242, 244, 257, 269, 270, 273, 276, 284, 291, 291, 294, 318, 318, 322, 327, 355, 366, 367, 379, 381, 382, 391, 400, 453, 456, 457, 471, 479, 482, 485, 491, 496, 498, 504, 506, 635, 640, 646, 658], "q = (0, 0, 1/2)": [82, 85, 88, 94, 96, 105, 110, 118, 124, 129, 133, 137, 165, 170, 197, 203, 210, 212, 214, 217, 226, 243, 248, 259, 262, 267, 276, 280, 290, 294, 298, 302, 320, 327, 327, 337, 338, 339, 366, 376, 378, 392, 404, 406, 436, 443, 465, 470, 473, 481, 493, 494, 507, 509, 513, 518, 627, 631, 640, 650]}, "dispersion_cm-1": {"(ζ, 0, 0)": {"ζ = 0": [0, 0, 0, 87, 99, 106, 114, 122, 140, 141, 156, 160, 163, 169, 175, 181, 186, 190, 201, 202, 218, 238, 247, 254, 267, 272, 289, 298, 299, 301, 305, 311, 313, 315, 316, 325, 338, 339, 341, 354, 395, 413, 414, 417, 422, 429, 445, 454, 483, 494, 499, 500, 512, 514, 518, 520, 601, 609, 632, 660], "ζ = 1/4*": [50, 54, 88, 93, 93, 104, 115, 120, 128, 132, 137, 154, 162, 177, 181, 183, 189, 197, 202, 216, 217, 236, 250, 258, 268, 272, 282, 284, 293, 296, 298, 307, 314, 320, 321, 336, 336, 339, 343, 354, 384, 398, 413, 416, 422, 430, 436, 470, 485, 489, 502, 504, 506, 515, 520, 521, 617, 622, 635, 660], "ζ = 1/2": [80, 83, 88, 90, 91, 94, 114, 119, 121, 122, 140, 150, 168, 175, 186, 193, 198, 205, 216, 223, 231, 232, 245, 248, 256, 263, 268, 279, 288, 291, 298, 311, 314, 318, 326, 327, 335, 337, 368, 378, 381, 386, 392, 393, 438, 439, 448, 459, 468, 480, 509, 510, 514, 518, 518, 525, 626, 638, 644, 655]}, "(0, ζ, 0)": {"ζ = 0": [0, 0, 0, 88, 98, 106, 114, 122, 140, 141, 156, 163, 168, 169, 174, 181, 184, 191, 201, 202, 218, 236, 247, 252, 264, 272, 291, 294, 298, 300, 302, 312, 314, 315, 325, 333, 336, 339, 345, 356, 396, 413, 414, 417, 421, 429, 445, 455, 458, 485, 499, 500, 509, 518, 519, 543, 579, 621, 631, 661], "ζ = 1/4*": [39, 42, 69, 89, 94, 106, 116, 120, 132, 138, 150, 160, 164, 168, 172, 180, 191, 199, 203, 213, 218, 233, 245, 253, 259, 272, 288, 289, 294, 301, 302, 308, 315, 318, 328, 330, 333, 337, 342, 354, 399, 409, 413, 418, 423, 435, 444, 458, 472, 479, 495, 499, 505, 514, 522, 540, 587, 625, 638, 661], "ζ = 1/2": [67, 73, 75, 78, 108, 115, 118, 120, 130, 136, 139, 141, 160, 165, 173, 182, 194, 205, 210, 219, 224, 235, 241, 242, 264, 274, 279, 284, 286, 298, 305, 311, 320, 323, 324, 327, 330, 338, 338, 351, 403, 407, 411, 423, 428, 435, 442, 463, 477, 483, 488, 492, 505, 509, 529, 533, 593, 630, 646, 660]}, "(0, 0, ζ)": {"ζ = 0": [0, 0, 0, 87, 98, 107, 115, 122, 140, 141, 159, 160, 163, 169, 169, 175, 186, 194, 201, 202, 218, 244, 247, 255, 264, 267, 282, 298, 299, 301, 311, 311, 315, 316, 325, 332, 339, 339, 345, 356, 387, 413, 414, 417, 422, 429, 443, 447, 463, 483, 500, 504, 514, 515, 520, 539, 601, 608, 631, 660], "ζ = 1/4*": [49, 56, 73, 92, 100, 110, 117, 123, 126, 137, 138, 145, 165, 170, 181, 190, 194, 203, 206, 214, 219, 243, 251, 251, 270, 274, 284, 285, 296, 296, 307, 311, 312, 324, 324, 333, 333, 341, 344, 371, 379, 404, 413, 419, 422, 436, 453, 461, 472, 475, 494, 506, 509, 512, 522, 525, 616, 617, 633, 659], "ζ = 1/2": [82, 85, 88, 94, 96, 105, 110, 118, 124, 129, 133, 137, 165, 170, 197, 203, 210, 212, 214, 217, 226, 243, 248, 259, 262, 267, 276, 280, 290, 294, 298, 302, 320, 327, 327, 337, 338, 339, 366, 376, 378, 392, 404, 406, 436, 443, 465, 470, 473, 481, 493, 494, 507, 509, 513, 518, 627, 631, 640, 650]}}, "density_of_states": {"bin_width_cm-1": 40, "percent_of_modes": [0, 3, 11, 6, 7, 9, 9, 11, 9, 6, 5, 5, 11, 2, 0, 4, 2]}, "mean_frequency_cm-1": 312, "mean_frequency_by_element_cm-1": {"La": 132, "Y": 161, "Fe": 256, "O": 388}, "debye_temperature_of_the_mean_frequency_K": 599, "widest_gap_cm-1": 36, "branch_groups": [{"branches": 56, "range_cm-1": [0, 543], "kinetic_energy_percent": {"O": 58, "Fe": 21, "La": 16}}, {"branches": 4, "range_cm-1": [579, 661], "kinetic_energy_percent": {"O": 95}}], "zero_point_energy_meV_per_atom": 58.0, "vibrational_free_energy_meV_per_atom": {"50 K": 58, "100 K": 56, "200 K": 46, "298 K": 29, "600 K": -64, "1000 K": -244}, "vibrational_entropy_J_per_K_mol_atoms": {"50 K": 1.3, "100 K": 5.1, "200 K": 13.8, "298 K": 21.2, "600 K": 36.7, "1000 K": 49.0}, "isochoric_heat_capacity_J_per_K_mol_atoms": {"50 K": 3.0, "100 K": 8.6, "200 K": 16.5, "298 K": 20.2, "600 K": 23.6, "1000 K": 24.4}, "isochoric_specific_heat_at_298_K_J_per_g_K": 0.439, "mean_on_site_force_constant_N_per_m": {"La": 188, "Y": 175, "Fe": 246, "O": 160}, "rms_displacement_along_one_axis_at_298_K_Å": {"La": 0.071, "Y": 0.075, "Fe": 0.063, "O": 0.081}, "rms_displacement_along_one_axis_at_0_K_Å": {"La": 0.033, "Y": 0.038, "Fe": 0.038, "O": 0.057}, "rms_displacement_by_axis_at_298_K_Å": {"La": {"a": 0.071, "b": 0.069, "c": 0.073}, "Y": {"a": 0.074, "b": 0.081, "c": 0.07}, "Fe": {"a": 0.063, "b": 0.062, "c": 0.064}, "O": {"a": 0.079, "b": 0.081, "c": 0.082}}}, "structure": {"cell": {"a": 5.491, "b": 7.82, "c": 5.6, "beta": 90.28}, "sites": [["La", "1a", 0, 0, 0], ["La", "1a", 0.482, 0, 0.4927], ["La", "1b", 0.5008, 0.5, 0.5758], ["Y", "1b", 0.9776, 0.5, 0.0934], ["Fe", "2c", 0.4905, 0.2543, 0.0345], ["Fe", "2c", 0.9941, 0.2531, 0.539], ["O", "1a", 0.5683, 0, 0.0482], ["O", "1a", 0.9138, 0, 0.5571], ["O", "1b", 0.0713, 0.5, 0.497], ["O", "1b", 0.3842, 0.5, 0.0163], ["O", "2c", 0.2043, 0.2092, 0.2464], ["O", "2c", 0.2879, 0.21, 0.741], ["O", "2c", 0.7092, 0.2965, 0.3187], ["O", "2c", 0.7917, 0.305, 0.8344]], "relaxed_in": "r²SCAN+U (U = 2.5 eV on Fe)", "starting_structure": "a guess, made by putting other elements into another crystal's structure, and relaxing or resizing it with learned potentials"}, "ground_state": {"method": "r²SCAN+U", "program": "dft", "energy_above_hull_meV_per_atom": 12, "magnetic_order": "antiferromagnetic"}, "notes_on_the_results": {"notes": ["The zone's boundary is listed only where a wave doubles the cell. The softest mode there has 65% of its kinetic energy on La, 16% on Fe and 16% on O.", "The forces are those of its calculated antiferromagnetic order at 0 K."]}, "run_times": {"this_property": ["r²SCAN+U single point, 291 runs (spin-polarised): from 12 s (20 atoms, 64 k-points) to 2.5 min (40 atoms, 32 k-points) on 16 vCPUs, summing to 4.4 h.", "PBEsol+U single point (20 atoms, 36 k-points, spin-polarised): 25 s on 4 vCPUs (AMD EPYC).", "PBEsol+U single point (20 atoms, 168 k-points, spin-polarised): 34 s on 16 vCPUs (AMD EPYC).", "PBEsol+U relaxation (20 atoms, 36 k-points, spin-polarised, 5 steps): 17 s on 16 vCPUs (AMD EPYC).", "PBEsol+U single point with band energies, 2 runs (20 atoms, 168 k-points, spin-polarised): 30 s (bands at 75 k-points) and 45 s (bands at 143 k-points) on 16 vCPUs (AMD EPYC).", "PBEsol+U DFPT permittivity and Born charges with their ground state (20 atoms, 72 k-points, further k-points of its own for the field's response, spin-polarised): 2.7 min on 16 vCPUs (Intel Xeon).", "phonopy, phonon spectrum and thermal properties from given force constants (20 atoms): 5 s on 4 vCPUs (AMD EPYC).", "phonopy, phonon density of states from given force constants (20 atoms): 3 s on 4 vCPUs (AMD EPYC).", "phonopy, phonon dispersion from given force constants (20 atoms): 2 s on 4 vCPUs (AMD EPYC).", "Together these used 72 vCPU-hours."]}}